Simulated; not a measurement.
{"formula": "La3BiO4Se3", "space_group": "Amm2", "property": "band gap under pressure", "method": {"name": "r²SCAN, from cells of slightly less and more volume with the shape and atoms relaxed, at 0 K", "program": "dft", "known_error": "In our tests of r²SCAN on nine mostly stiff crystals without moments, the gap's dE/d ln V was on average 1.0 eV from the measured one and its dE/dP 7 meV per GPa, though a soft crystal's error per GPa can be many times that."}, "notes": ["The slopes leave out spin–orbit coupling, which can change them.", "The remaining notes are on the crystal's structure and ground state.", "Without spin–orbit coupling, the gap in r²SCAN of a compound of Pb, Bi or Po can be far wider than the real one, as it is in PbTe and Bi₂Te₃.", "With spin–orbit coupling a gap in r²SCAN is usually too narrow, so it needn't be nearer the real one than the gap without."], "caution": "Some of these results are doubtful; see the notes after them.", "values": {"gap_slope_with_pressure_meV_per_GPa": 13.0, "gap_slope_with_log_volume_eV": -1.06, "least_direct_gap_slope_with_log_volume_eV": -1.06, "hydrostatic_bulk_modulus_GPa": 81.7}, "structure": {"cell": {"a": 8.495, "b": 4.069, "c": 13.265}, "sites": [["La", "2a", 0, 0, 0], ["La", "4c", 0.2378, 0, 0.3121], ["Bi", "2b", 0.5, 0, 0.9776], ["O", "2a", 0, 0, 0.4127], ["O", "2b", 0.5, 0, 0.3862], ["O", "4c", 0.2494, 0, 0.9084], ["Se", "2a", 0, 0, 0.6892], ["Se", "4c", 0.3534, 0, 0.6407]], "relaxed_in": "r²SCAN", "starting_structure": "a calculated one, made by putting other elements into a structure from the Materials Project or the Crystallography Open Database and relaxing it with the learned potential PET-OMat"}, "ground_state": {"method": "r²SCAN", "program": "dft", "energy_above_hull_meV_per_atom": 25, "band_gap_eV": 1.73, "band_gap_with_spin_orbit_eV": 1.54, "magnetic_order": "none"}, "notes_on_the_results": {"notes": ["With 2% less and more volume (steps of 0.02 in ln V), and the shape and atoms relaxed, the pressure changes by +1.71 and −1.56 GPa, which is a bulk modulus of 81.7 GPa. Each 1% of volume changes a by 0.36%, b by 0.22% and c by 0.42%.", "The r²SCAN gap changes by +21 meV when squeezed and by −21 meV when stretched, so dE/d ln V is −1.06 eV and dE/dP is 13.0 meV per GPa.", "The gap stays direct, so the least direct gap has nearly the same slope.", "In this method a strain lowers the structure's energy, so it is mechanically unstable, and these results are for it with its symmetry kept."]}, "run_times": {"this_property": ["r²SCAN relaxation in a fixed cell, 6 runs (11 atoms, 162 k-points): from 13 s (2 steps) to 20 s (4 steps) on 16 vCPUs (AMD EPYC), summing to 1.7 min.", "r²SCAN single point with band energies, 3 runs (11 atoms, 48 k-points, bands at 29 k-points): 16 to 19 s each on 4 vCPUs (AMD EPYC), summing to 51 s.", "Together these used 31 vCPU-minutes."]}}